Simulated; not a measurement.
{"film": "amorphous In–Ga–Zn oxide (In:Ga:Zn = 1:3:2)", "defect": "one added H", "method": "Plane-wave PAW DFT in VASP 6.6.1, with the potentials In_d, Ga_d_GW, Zn, O and H, at 450 eV, in a periodic amorphous cell of about 72 metal atoms, made self-consistent at the one k-point (¼, ¼, ¼). Each run begins with a rough one in PBEsol, which in a charged cell gives a BRMIX warning, as it starts from neutral atoms. Every run is a single point at a structure that r²SCAN relaxed in our DFT code, in a cell that a learned potential had quenched. A defect's structure is a minimum from a search about one site. It needn't be the lowest there, nor its charge the stable one. The cell has one defect for about 100 O, and a uniform background cancels any charge. Its O are matched to the perfect film's by the least movement, which also names any vacant site, and a distance from the defect is from the nearest of that site and its H. The O K edge is the absorption of X-rays by one O's 1s electron, in the dipole approximation, as the mean of three polarisations. The cell is made self-consistent, without spin, with a whole 1s electron or half of one taken from that O and from the cell, in the meta-GGA r²SCAN or LAK. With that density held, the empty levels are found at four special k-points. A line's energy is its level, plus the cost in total energy of the whole hole in the same functional, plus one constant for each method, which puts crystalline ZnO's highest peak at 537.6 eV, the median of seven published spectra, which span 1.1 eV. Lines are Gaussians, 1 eV wide at half height, and there are no vibrations or excitations of a second electron. Everything is for 528 to 548 eV. The edge is where the cross-section first reaches 0.25 Mb, the mean energy is weighted by it, and a peak is a maximum that stands out by 3% of the highest. An initial-state shift is the depth of r²SCAN's 1s level with no hole, less the mean in the perfect cell. For that, the levels of the half of the atoms that lie furthest from the defect are aligned with the perfect cell's. The O is the hydroxyl's, or at a vacancy the one within 4 Å whose level the vacancy changes most, up or down. It's compared with the O at the same site of the perfect film. A film's spectrum would be the mean over all its O. The initial-state shifts aren't corrected for the charged defect's periodic images or background. In, Ga and Zn count as bonded to O within 2.65, 2.35 and 2.5 Å, and to H within 2.45, 2.2 and 2.25, and H to O within 1.3.", "film's_making": "The film is modelled by 8 cubic, periodic and stoichiometric cells of 168 atoms, with no surface and no hydrogen of their own. A learned potential cooled each from a melt, at 10 K/ps from 1,900 to 700 K, at no pressure. r²SCAN relaxed the cells to zero pressure, though a cube keeps a shear stress of about 1 GPa, and aged them: it put a vacancy (neutral, and +2) or a proton at each O, or a hydride beside each metal atom, relaxed, undid that and relaxed again, and kept any form that was over 0.04 eV lower with no O–O or metal–metal bond. A wider search can still find lower ones. A sputtered or ALD film isn't made so, and its structure may differ.", "known_errors": "At three sites in r²SCAN with a whole hole, a 3×3×3 mesh in place of the four k-points changed the cross-section by 1% on average, and moved the edge and peaks by at most 0.1 eV, though a faint peak can come or go. No larger cell was tried, and no second code has repeated a spectrum.", "lab_check": "Six measured peaks of crystalline β-Ga₂O₃, In₂O₃ and Mg(OH)₂ were compared with our nearest ones. On the scale that we had fixed beforehand, from the highest peaks of ZnO and MgO, r²SCAN's with a whole hole were 1.0 eV off on average, or 30% of the peaks' spacing, which misses our bar of 15%. That matched different peaks of MgO, so after seeing the spectra we set the scale here on ZnO alone. On it the miss is 0.5 eV (15%) with a whole hole in either functional, which is no fresh test. Half a hole does as well on the oxides, but gives no separate first peak in the hydroxide. The heights weren't checked, and we found no measured spectrum of a film like these or of a defect.", "series": "O K edges: added H atoms in amorphous In–Ga–Zn oxide (In:Ga:Zn = 1:3:2)", "cell": {"name": "cell 2, site 112", "atoms_with_no_defect": "In12 Ga36 Zn24 O96", "side_Å": 12.81, "film's_density_g/cm³": 5.48}, "charge": "+1", "hydrogen_is": "a hydroxyl", "atoms_within_4_Å_of_the_defect_or_described_below,_by_their_numbers_in_this_cell,_xyz_in_Å": "H 168: 0.00 0.00 0.00; O 105: 0.06 0.76 0.60; O 136: 1.09 -0.57 -1.81; Ga 45: -0.05 2.30 -0.44; O 142: 0.45 -2.23 0.62; O 109: -1.78 -1.23 -1.43; Zn 68: 2.36 0.73 -1.01; In 8: -0.85 0.46 2.51; O 144: 2.74 0.09 0.74; Ga 22: 2.13 -1.62 1.11; In 11: 0.16 -2.44 -1.59; O 147: -1.65 2.18 -1.27; O 104: 1.36 2.24 -1.62; O 160: -2.63 0.02 1.66; Zn 61: -2.63 0.61 -1.62; In 1: -3.04 -1.58 0.32; Ga 42: -0.60 -2.98 1.96; Ga 20: 0.70 -0.20 -3.57; O 98: -0.85 -1.61 3.20; Zn 70: 2.53 0.87 2.56; O 139: 0.94 0.47 3.70; O 112: 0.39 3.80 0.58; O 95: -0.68 2.44 3.09", "about_this_form": ["A wider search in r²SCAN has since found a lower form at this site and charge."], "O": "atom 105", "is": "a hydroxyl's O", "neighbours_(and_how_many_O_each_metal_has)": "Ga at 1.86 Å (4 O), In at 2.13 Å (5 O); H at 0.973 Å", "from_the_defect_Å": 0.97, "in_the_perfect_film": "Ga at 1.85 Å (4 O), Zn at 2.10 Å (4 O), In at 2.11 Å (5 O)", "moved_from_there_Å": 0.87, "initial-state_shift_in_r²SCAN_eV": 1.15, "of_which_the_change_from_the_perfect_film_eV": 1.02, "absorption_in_the_perfect_film": {"cross-section_in_Mb_at_every_0.5_eV_from_528_eV": {"r²SCAN, whole hole": "0.00 0.00 0.00 0.00 0.00 0.01 0.04 0.11 0.25 0.54 0.92 1.12 1.11 1.07 1.03 0.87 0.76 0.74 0.67 0.61 0.61 0.58 0.60 0.58 0.50 0.40 0.35 0.36 0.38 0.43 0.42 0.40 0.37 0.34 0.32 0.31 0.29 0.29 0.31 0.31 0.32", "r²SCAN, half a hole": "0.00 0.00 0.00 0.00 0.00 0.02 0.06 0.14 0.27 0.47 0.70 0.91 1.10 1.19 1.16 1.05 1.02 1.01 0.91 0.84 0.74 0.69 0.75 0.76 0.65 0.52 0.48 0.50 0.54 0.52 0.49 0.48 0.45 0.40 0.38 0.35 0.33 0.34 0.33 0.34 0.36", "LAK, whole hole": "0.00 0.00 0.00 0.00 0.00 0.01 0.05 0.12 0.27 0.58 0.97 1.10 1.08 1.05 0.99 0.81 0.72 0.71 0.64 0.57 0.56 0.56 0.58 0.57 0.50 0.40 0.34 0.35 0.37 0.40 0.41 0.39 0.37 0.34 0.32 0.31 0.29 0.29 0.31 0.31 0.32"}, "peaks_in_eV_(and_Mb)": {"r²SCAN, whole hole": "533.7 (1.13), 542.7 (0.43)", "r²SCAN, half a hole": "534.6 (1.20), 539.3 (0.77), 542.1 (0.54)", "LAK, whole hole": "533.5 (1.10), 542.8 (0.41)"}, "edge_eV": {"r²SCAN, whole hole": 531.99, "r²SCAN, half a hole": 531.93, "LAK, whole hole": 531.95}, "mean_energy_eV": {"r²SCAN, whole hole": 538.16, "r²SCAN, half a hole": 538.43, "LAK, whole hole": 538.14}}, "absorption_with_the_defect": {"cross-section_in_Mb_at_every_0.5_eV_from_528_eV": {"r²SCAN, whole hole": "0.00 0.00 0.00 0.00 0.00 0.00 0.00 0.00 0.00 0.00 0.01 0.05 0.17 0.36 0.59 0.79 1.09 1.58 1.96 1.71 1.22 0.91 0.76 0.76 0.75 0.66 0.60 0.54 0.45 0.40 0.39 0.37 0.34 0.35 0.36 0.32 0.29 0.31 0.35 0.36 0.33", "r²SCAN, half a hole": "0.00 0.00 0.00 0.00 0.00 0.00 0.00 0.00 0.00 0.01 0.03 0.08 0.16 0.26 0.36 0.44 0.55 0.76 1.01 1.32 1.58 1.48 1.29 1.32 1.27 1.10 0.93 0.76 0.64 0.57 0.55 0.51 0.47 0.45 0.39 0.34 0.35 0.39 0.42 0.39 0.37", "LAK, whole hole": "0.00 0.00 0.00 0.00 0.00 0.00 0.00 0.00 0.00 0.00 0.01 0.05 0.15 0.34 0.58 0.82 1.14 1.65 1.95 1.60 1.14 0.88 0.74 0.72 0.73 0.66 0.59 0.54 0.46 0.40 0.38 0.37 0.34 0.33 0.35 0.33 0.29 0.30 0.34 0.35 0.33"}, "peaks_in_eV_(and_Mb)": {"r²SCAN, whole hole": "537.0 (1.96)", "r²SCAN, half a hole": "538.1 (1.60), 547.0 (0.42)", "LAK, whole hole": "536.9 (1.95)"}, "edge_eV": {"r²SCAN, whole hole": 534.23, "r²SCAN, half a hole": 534.44, "LAK, whole hole": 534.29}, "mean_energy_eV": {"r²SCAN, whole hole": 539.37, "r²SCAN, half a hole": 540.15, "LAK, whole hole": 539.36}}, "change_from_the_perfect_film_eV": {"edge": {"r²SCAN, whole hole": 2.23, "r²SCAN, half a hole": 2.5, "LAK, whole hole": 2.34}, "mean energy": {"r²SCAN, whole hole": 1.21, "r²SCAN, half a hole": 1.73, "LAK, whole hole": 1.22}}, "run_times": ["r²SCAN ground state, with core levels and field gradients, in VASP, 2 runs (168 to 169 atoms): 435 to 660 s each on 16 vCPUs (AMD EPYC).", "r²SCAN single point with a core hole, and its absorption at that density, in VASP, 2 runs (168 to 169 atoms): 1,879 to 2,071 s each on 16 vCPUs (Intel Xeon).", "r²SCAN single point with half a core hole, and its absorption at that density, in VASP, 2 runs (168 to 169 atoms): 2,085 to 2,395 s each on 16 vCPUs (AMD EPYC, Intel Xeon).", "LAK single point with a core hole, and its absorption at that density, in VASP, 2 runs (168 to 169 atoms): 2,094 to 2,701 s each on 16 vCPUs (AMD EPYC).", "LAK ground state, with core levels and field gradients, in VASP, 2 runs (168 to 169 atoms): 594 to 916 s each on 16 vCPUs (AMD EPYC, Intel Xeon)."]}